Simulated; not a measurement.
{"formula": "Fe6NiRh5", "space_group": "Immm", "property": "orbital make-up of the electronic states", "method": {"name": "r²SCAN, with Löwdin's projections of the states", "program": "our DFT code", "known_error": "In our tests on 61 crystals, our DFT code and VASP agreed within 0.05 eV on a centre and 1 point on a share nine times in ten, but another choice of orbitals often changes a share by 10 to 60% of itself, and typically moves a centre by 0.1 eV, or by 0.3 for an early metal's d and 0.7 for a metal's p."}, "notes": ["Our DFT code projects the states on free atoms' orbitals, made orthogonal by Löwdin's method, and our own script averages over energy, so counts and shares are approximate.", "A shell's centre is the mean energy of the middle 80% of its filled states, over all its element's atoms, and its marks are the means around their 10% and 90% points. Its count includes its share of the bonds, so a formally empty shell has one too.", "Energies are from the Fermi level, and states are counted down to −12 eV. A shell may have gaps between its marks, so its centre is a mean and needn't be a level. Weight in a distant band can pull a mark far out, and the centre too.", "Densities of states are of both spins, and are converged to about 5%, except beside narrow peaks and in dips. Those at the Fermi level are averaged over about 0.1 eV, so beside a steep edge they take in its tail.", "The rest of the states lies in shells that aren't named, such as most elements' outer s, or in no orbital, as between the atoms. Most metals' empty p shells aren't projected on, so their neighbours' counts and shares take in part of that weight.", "The remaining notes are on the crystal's structure and ground state.", "r²SCAN puts the magnetic metals Cr, Fe and Co too low in energy beside many of their compounds, so one that has been made can seem unstable, most of all where that element is among its competing phases.", "r²SCAN can give a metal moments that are too large, or that the real one lacks, and can choose the wrong order."], "caution": "The crystal's structure or ground state is in some doubt; see the notes after the results.", "structure": {"cell": {"a": 4.218, "b": 5.893, "c": 12.66}, "sites": [["Fe", "4g", 0, 0.2425, 0], ["Fe", "8l", 0, 0.254, 0.3358], ["Ni", "2b", 0, 0.5, 0.5], ["Rh", "2c", 0.5, 0.5, 0], ["Rh", "4i", 0, 0, 0.1665], ["Rh", "4j", 0.5, 0, 0.334]], "relaxed_in": "r²SCAN", "starting_structure": "a calculated one from the Alexandria database"}, "values": {"filled_shells": {"Fe 3d": {"electrons_per_atom": 6.4, "centre_eV": -3.91, "lower_mark_eV": -5.7, "upper_mark_eV": -1.5}, "Ni 3d": {"electrons_per_atom": 8.9, "centre_eV": -2.18, "lower_mark_eV": -4.0, "upper_mark_eV": -0.9}, "Rh 4d": {"electrons_per_atom": 8.4, "centre_eV": -3.36, "lower_mark_eV": -5.6, "upper_mark_eV": -1.5}}, "states_at_the_fermi_level_per_eV_per_atom": 0.85, "mean_states_per_eV_per_atom_in_ranges_from_the_fermi_level": {"−1.5 to 0 eV": 0.58, "−0.3 to 0 eV": 0.77, "0 to 0.3 eV": 0.95, "0 to 1.5 eV": 1.21}, "shares_at_the_fermi_level_percent": {"Fe 3d": 63, "Ni 3d": 15, "Rh 4d": 13, "the rest": 9}, "states_at_the_fermi_level_per_eV_per_atom_of_its_element": {"Fe 3d": 1.08, "Ni 3d": 1.51, "Rh 4d": 0.27}}, "ground_state": {"method": "r²SCAN", "program": "our DFT code", "energy_above_hull_meV_per_atom": 41, "magnetic_order": "ferromagnetic"}, "notes_on_the_results": {"notes": ["Within 1.5 eV of the Fermi level the density of states, per eV and atom and averaged over about 0.1 eV, is highest (1.71) at the lower end of that range. Within 1.5 eV of the Fermi level it is lowest (0.15) at −0.65 eV.", "The remaining notes are on the crystal's structure and ground state.", "The crystal's relaxation moved far from the starting structure.", "The ground state leaves out spin–orbit coupling, which is strong on Rh, and can change or remove the moments, and with them the order and any gap."]}, "run_times": {"this_property": ["Our DFT code, r²SCAN single point with density of states (12 atoms, 9×9×9 k-mesh, 16×16×16 k-mesh for the density of states, spin-polarised): 3.8 min on 16 vCPUs (Intel Xeon)."]}}